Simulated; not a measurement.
{"formula": "ZrPd4Sn", "space_group": "Cmmm", "property": "plasma frequency and Fermi velocity", "method": {"name": "r²SCAN", "program": "The DFT code and BoltzTraP2 26.3.1", "known_error": "In our tests on 28 metals, its plasma frequencies missed the measured ones by 13% in the median and were mostly too high, most of all in the magnets Fe and FeSn, at 1.7 and 2.6 times the measured."}, "notes": ["BoltzTraP2 interpolated the bands from 556 irreducible k-points. The sums over the Fermi surface are at 300 K, without spin–orbit coupling. The plasma frequency is Drude's, unscreened. All electrons are taken to have one mean free path λ, which isn't calculated. Correlations that make electrons heavier are left out."], "structure": {"cell": {"a": 4.8, "b": 8.737, "c": 4.798}, "sites": [["Zr", "2a", 0, 0, 0], ["Pd", "4i", 0, 0.337, 0], ["Pd", "4j", 0, 0.1638, 0.5], ["Sn", "2c", 0.5, 0, 0.5]], "relaxed_in": "r²SCAN", "starting_structure": "a calculated one from the Alexandria database"}, "values": {"plasma_frequency_eV": 4.87, "rms_fermi_velocity_1e5_m_per_s": 6.06, "resistivity_times_mean_free_path_1e-16_ohm_m2": 13.2, "lowest_plasma_frequency_eV": 3.99, "highest_plasma_frequency_eV": 5.66, "resistivity_times_mean_free_path_along_best_axis_1e-16_ohm_m2": 9.7, "resistivity_times_mean_free_path_along_worst_axis_1e-16_ohm_m2": 21.0}, "ground_state": {"method": "r²SCAN", "program": "dft", "energy_above_hull_meV_per_atom": 60, "magnetic_order": "none"}, "notes_on_the_results": {"notes": ["The plasma frequency is 5.66 eV along c, 4.80 along a and 3.99 along b, with a root mean square of 4.87. On their own k-mesh, these sums have 0.41 states per eV and atom at the Fermi level.", "The resistivity times λ is 9.70 × 10⁻¹⁶ Ω m² along c, 13.0 along a and 21.0 along b, with a harmonic mean of 13.2.", "The remaining notes are on the crystal's structure and ground state.", "The crystal's relaxation began in space group C2/m with 6 atoms in the primitive cell, and ended within 0.03 Å of the higher symmetry of space group Cmmm."]}, "run_times": {"this_property": ["r²SCAN single point with band energies (6 atoms, 448 k-points, bands at 215 k-points): 21 s on 4 vCPUs (AMD EPYC).", "r²SCAN single point with band energies, 2 runs (6 atoms, 448 k-points): 10 s (bands at 556 k-points) and 12 s (bands at 320 k-points) on 16 vCPUs.", "BoltzTraP2, band interpolation and Boltzmann transport, 2 runs (6 atoms, 4 bands): 6 s (215 irreducible k-points) and 6 s (556 irreducible k-points) on 4 vCPUs (AMD EPYC).", "Together these used 8.1 vCPU-minutes."]}}